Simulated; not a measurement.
{"formula": "La4NiIn", "space_group": "C2/c", "property": "relaxed structure and formation energy", "method": {"name": "r²SCAN", "program": "dft", "known_error": "On alloys and other crystals with few anions or none in our tests, it missed measured formation enthalpies by 0.05 eV per atom and volumes by 1.5% on average. Its competing phases and elements may have used any of our builds. Put on one zero, their energies agreed within 0.13 meV per atom in nine of ten, but about one magnetic run in fifty ended in another state."}, "notes": ["A learned potential took the relaxation's first steps, and DFT finished it. No distortion of lower symmetry was looked for, except any that an order of spins or orbitals brings, so the crystal may be unstable against one.", "The hull is built from a list of measured and predicted phases of these elements, in the same method. Most of those were relaxed by a learned potential and then loosely by DFT, which in a few left the potential's cell as it was.", "In our tests the cohesive energies of 22 transition metals missed by 0.4 eV per atom on average, and a compound carries its elements' errors in proportion.", "The states at the Fermi level are averaged over about 0.1 eV.", "A label such as La1 counts that element's sites, in the structure's order.", "The formation energy is relative to double hcp La, ferromagnetic fcc Ni and tetragonal In."], "caution": "Some of these results are doubtful; see the notes after them.", "structure": {"cell": {"a": 8.987, "b": 14.616, "c": 6.285, "beta": 116.13}, "sites": [["La", "8f", 0.1164, 0.1908, 0.0777], ["La", "8f", 0.2399, 0.4306, 0.3523], ["Ni", "4e", 0, 1.005, 0.25], ["In", "4e", 0, 0.6166, 0.25]], "relaxed_in": "r²SCAN", "before_relaxation": {"source": "a calculated one from the Alexandria database", "space_group": "C2/c", "cell": {"a": 8.988, "b": 14.475, "c": 6.231, "beta": 114.7}, "sites": [["La", "8f", 0.1151, 0.1891, 0.0754], ["La", "8f", 0.2363, 0.4276, 0.3533], ["Ni", "4e", 0, 0.9985, 0.25], ["In", "4e", 0, 0.616, 0.25]]}}, "values": {"formation_energy_eV_per_atom": -0.3, "energy_above_hull_meV_per_atom": 74, "cohesive_energy_eV_per_atom": 4.1, "band_gap_eV": 0.0, "states_at_fermi_level_per_eV_per_atom": 0.81, "unenhanced_sommerfeld_coefficient_mJ_per_K2_per_mol_of_atoms": 1.91, "density_g_per_cm3": 6.53, "volume_Å3_per_atom": 30.88, "magnetic_order": "none", "dimensions_of_bonding": 3, "is_polar": false, "nearest_neighbours_Å": {"La–Ni": 2.73, "La–In": 3.31}, "neighbours": {"La1": "2 Ni at 3.26 and 3.41 Å, 2 In at 3.31 and 3.37 Å and 8 La at 3.43 to 3.98 Å", "La2": "2 Ni at 2.73 and 2.89 Å (68° apart), 3 In (1 at 3.35, 1 at 3.50 and 1 at 4.01 Å) and 8 La at 3.52 to 3.98 Å", "Ni": "8 La (4 at 2.73 to 2.89 and 4 at 3.26 to 3.41 Å) and 2 Ni at 3.15 Å", "In": "10 La (8 at 3.31 to 3.50 and 2 at 4.01 Å)"}, "lowest_mixture_of_other_formulas": [{"formula": "La8NiIn3", "space_group": "P6_3mc", "share_of_atoms": 0.571, "formation_energy_eV_per_atom": -0.447, "structure_is_by_analogy": true}, {"formula": "La12Ni5In", "space_group": "Immm", "share_of_atoms": 0.429, "formation_energy_eV_per_atom": -0.275, "structure_is_from": "Alexandria"}], "energy_above_that_mixture_meV_per_atom": 74}, "notes_on_the_results": {"notes": ["Another structure of this formula, one from Alexandria in space group P2_1/m, lies 32 meV per atom below the crystal. That structure has a formation energy of −0.332 eV per atom and 30.6 Å³ per atom, and is listed with 12 atoms in its primitive cell. On its own mesh of k-points, that structure's gap is zero in r²SCAN.", "No lower state came from starting with parallel or opposed spins."]}, "run_times": {"relaxation_and_ground_state": ["The learned potential PET-OMat, first guess at the structure, which DFT may not use (12 atoms): 9 s on 4 vCPUs (Intel Xeon).", "r²SCAN single point, 4 runs (12 atoms): from 31 s (96 k-points, light settings) to 66 s (24 k-points, spin-polarised) on 4 vCPUs (Intel Xeon), summing to 2.7 min.", "r²SCAN single point, 16 runs: from 15 s (12 atoms, 96 k-points, spin-polarised, light settings) to 79 s (24 atoms, 48 k-points, spin-polarised, light settings) on 16 vCPUs, summing to 9.5 min.", "r²SCAN relaxation (12 atoms, 105 k-points, 8 steps): 19 s on 16 vCPUs (AMD EPYC).", "r²SCAN single point with band energies (12 atoms, 144 k-points, bands at 188 k-points): 44 s on 16 vCPUs (Intel Xeon).", "Together these used 3.0 vCPU-hours."]}}